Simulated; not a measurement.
{"material": "amorphous Ge₄₃As₁₇Se₄₀", "nominal_atomic_percent": {"As": 17.0, "Ge": 43.0, "Se": 40.0}, "how_its_cells_were_made": "A learned potential (a NEP) cooled 6 melts of about 100 atoms (starting temperature 1200 K) at 0.7 K/ps, under 0.3 GPa, and another, PET-MAD, annealed them. VASP, in r²SCAN+rVV10 without spin, then relaxed each glass's atoms and volume at 0 K. The melts were cooled under a load, which was chosen to bring six trial glasses near their measured densities. So fast a quench leaves more disorder than a real glass has, and the composition may really crystallise or unmix.", "cell": "Number 4 of 6. One cell's values scatter about the glass's.", "atoms_in_the_cell": {"As": 18, "Ge": 44, "Se": 41}, "structure": {"method": "A learned potential's quench, last relaxed in r²SCAN+rVV10 by our DFT code.", "cubic_cell_side_angstrom": 14.045, "positions_angstrom": {"As": [[7.0, 5.87, 6.92], [8.75, 4.01, 3.99], [14.04, 6.05, 6.14], [2.31, 6.89, 6.4], [2.14, 2.0, 11.03], [9.65, 9.36, 13.21], [11.92, 3.96, 8.11], [9.49, 4.13, 0.43], [4.24, 5.19, 11.2], [1.46, 3.85, 9.54], [4.38, 11.27, 10.51], [9.11, 8.07, 1.2], [2.96, 6.9, 0.58], [5.07, 5.17, 8.32], [7.81, 3.07, 1.91], [8.76, 5.38, 8.66], [12.91, 6.23, 8.4], [1.85, 2.8, 7.34]], "Ge": [[6.94, 12.28, 8.4], [6.59, 5.09, 11.8], [4.97, 13.52, 11.4], [7.46, 13.44, 11.52], [8.74, 10.15, 6.68], [1.51, 11.97, 1.43], [5.23, 13.0, 1.7], [13.54, 3.07, 6.51], [11.42, 9.51, 2.49], [3.38, 4.63, 6.58], [5.05, 9.15, 1.07], [3.31, 3.48, 12.69], [4.07, 5.68, 2.44], [4.95, 10.26, 6.13], [10.3, 0.41, 13.41], [2.43, 10.5, 11.81], [9.07, 7.26, 12.04], [13.95, 4.64, 12.73], [4.11, 14.0, 4.64], [10.71, 6.19, 1.16], [12.06, 8.86, 12.96], [5.82, 2.88, 8.95], [4.3, 0.09, 13.72], [10.38, 12.3, 9.97], [12.25, 6.41, 13.25], [7.92, 6.01, 13.87], [2.9, 12.02, 8.72], [0.53, 7.98, 1.18], [8.11, 11.87, 3.58], [1.84, 4.75, 0.22], [12.57, 7.59, 4.88], [6.52, 5.22, 1.79], [3.97, 7.23, 12.46], [13.21, 13.55, 12.46], [10.57, 6.95, 7.77], [13.1, 3.35, 10.26], [3.12, 7.39, 4.11], [10.67, 2.07, 11.47], [10.81, 13.86, 1.77], [6.94, 3.75, 5.7], [4.15, 1.23, 9.86], [0.52, 1.92, 1.39], [12.2, 1.24, 4.32], [0.18, 11.52, 11.27]], "Se": [[7.79, 6.21, 3.56], [9.08, 0.48, 10.06], [6.75, 11.15, 1.38], [2.76, 10.39, 6.98], [5.87, 8.63, 12.78], [2.41, 3.92, 2.44], [2.22, 8.22, 11.18], [7.93, 0.13, 13.71], [12.84, 9.59, 10.8], [12.83, 0.67, 6.48], [10.33, 9.29, 8.22], [12.82, 2.81, 13.97], [9.92, 0.91, 3.72], [13.15, 13.95, 2.46], [8.1, 11.27, 10.68], [12.73, 6.64, 2.62], [3.21, 10.72, 0.03], [6.58, 9.73, 7.88], [7.5, 6.91, 10.13], [0.56, 12.2, 9.02], [1.9, 14.01, 13.94], [3.46, 12.03, 3.03], [3.67, 0.03, 7.86], [5.03, 2.36, 13.9], [10.1, 11.59, 1.88], [7.37, 3.11, 10.77], [5.95, 0.69, 3.12], [5.85, 12.34, 5.52], [8.54, 9.55, 4.44], [10.87, 5.9, 11.29], [1.49, 8.91, 3.27], [10.49, 6.57, 5.44], [9.08, 12.44, 7.09], [11.04, 12.32, 12.53], [12.97, 3.45, 4.18], [12.52, 0.77, 10.32], [13.19, 10.17, 0.61], [7.07, 1.86, 7.18], [4.72, 3.75, 4.74], [5.2, 8.54, 4.53], [12.46, 9.94, 4.74]]}}, "density": {"method": "The volume that VASP's r²SCAN+rVV10 gave after the learned potential's quench.", "known_error": "It was about 4% under the measured density in 32 chalcogenide glasses and films.", "g_per_cm3": 4.66}, "thermal_conductivity": {"method": "Calculated by the harmonic theory of Allen and Feldman, in r²SCAN+rVV10 without spin, by our plane-wave PAW DFT code. That relaxed the cell's atoms again at its volume, to 0.003 eV/Å, and found its force constants by perturbation theory, at 300 eV and Γ. They were interpolated to 4×4×4 wavevectors, with the long-ranged forces of the Born charges. A mode's diffusivity sums its couplings to the others by the heat flux, and we gave that sum's delta function a Gaussian's standard deviation of 0.44 meV, which is four spacings of the lower half of the modes. The modes have Bose–Einstein statistics, and the structure is frozen at every temperature. Anharmonicity, the long free paths of sound waves, any electrons' heat and a film's interfaces are left out.", "known_error": "It usually reads low, and it failed its check on changes. For about 35 chalcogenide glasses and films at room temperature, it gave a median of about 0.75 of the measured value, and 0.6 to 1.15 for eight in ten. Most bulk selenides read about 0.7, as did Ge₂Sb₂Te₅, the best-measured film, while one laboratory's films and two Te-rich glasses mostly read high. It followed the changes among bulk Ge–Ga–Se glasses, but among like tellurides it did worse than assuming none. Other temperatures are unchecked, and many such glasses soften or crystallise below 600 K.", "at_300_k_w_per_m_k": 0.199, "along_x_y_and_z_at_300_k_w_per_m_k": [0.216, 0.173, 0.207], "by_temperature_w_per_m_k": {"100 K": 0.175, "150 K": 0.189, "200 K": 0.194, "250 K": 0.197, "300 K": 0.199, "400 K": 0.201, "500 K": 0.201, "600 K": 0.202}}, "dielectric_response": {"method": "Perturbation theory in r²SCAN+rVV10 by our DFT code, on one shifted k-point, with the ions' part from the harmonic modes at Γ. One soft mode can dominate that part in a cell.", "known_error": "These weren't checked against measurements, and defect levels in a quenched cell's gap can inflate them. In 99 chalcogenide cells the electronic constant was a median 6% above that of a method in VASP, and the static one 9%. In this cell, the program warned that the k-points may be too few for this response.", "electronic_dielectric_constant": 12.0, "static_dielectric_constant": 18.6, "mean_born_charges_e": {"As": -0.56, "Ge": 2.04, "Se": -1.95}}, "run_times": ["r²SCAN+rVV10 relaxation, perturbation theory with a field and Allen–Feldman sums in our DFT code (103 atoms): 898 s on 16 vCPUs (AMD EPYC)."]}